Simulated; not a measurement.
{"formula": "Hf4Fe5Al", "space_group": "P4/mmm", "property": "orbital make-up of the electronic states", "method": {"name": "r²SCAN, with Löwdin's projections of the states", "program": "our DFT code", "known_error": "In our tests on 61 crystals, our DFT code and VASP agreed within 0.05 eV on a centre and 1 point on a share nine times in ten, but another choice of orbitals often changes a share by 10 to 60% of itself, and typically moves a centre by 0.1 eV, or by 0.3 for an early metal's d and 0.7 for a metal's p."}, "notes": ["Our DFT code projects the states on free atoms' orbitals, made orthogonal by Löwdin's method, and our own script averages over energy, so counts and shares are approximate.", "A shell's centre is the mean energy of the middle 80% of its filled states, over all its element's atoms, and its marks are the means around their 10% and 90% points. Its count includes its share of the bonds, so a formally empty shell has one too.", "Energies are from the Fermi level, and states are counted down to −12 eV, or −17 for Hf 5d and Al 3p. A shell may have gaps between its marks, so its centre is a mean and needn't be a level. Weight in a distant band can pull a mark far out, and the centre too.", "Densities of states are of both spins, and are converged to about 5%, except beside narrow peaks and in dips. Those at the Fermi level are averaged over about 0.1 eV, so beside a steep edge they take in its tail.", "The rest of the states lies in shells that aren't named, such as most elements' outer s, or in no orbital, as between the atoms. Most metals' empty p shells aren't projected on, so their neighbours' counts and shares take in part of that weight.", "These states are calculated without spin–orbit coupling, which would split Hf 5d.", "The remaining notes are on the crystal's structure and ground state.", "r²SCAN puts the magnetic metals Cr, Fe and Co too low in energy beside many of their compounds, so one that has been made can seem unstable, most of all where that element is among its competing phases.", "r²SCAN can give a metal moments that are too large, or that the real one lacks, and can choose the wrong order."], "structure": {"cell": {"a": 3.161, "c": 15.046}, "sites": [["Hf", "2g", 0, 0, 0.103], ["Hf", "2g", 0, 0, 0.309], ["Fe", "1c", 0.5, 0.5, 0], ["Fe", "2h", 0.5, 0.5, 0.2075], ["Fe", "2h", 0.5, 0.5, 0.4202], ["Al", "1b", 0, 0, 0.5]], "relaxed_in": "r²SCAN", "starting_structure": "a calculated one from the Alexandria database"}, "values": {"filled_shells": {"Hf 5d": {"electrons_per_atom": 3.1, "centre_eV": -2.35, "lower_mark_eV": -4.2, "upper_mark_eV": -0.9}, "Fe 3d": {"electrons_per_atom": 6.9, "centre_eV": -1.85, "lower_mark_eV": -3.5, "upper_mark_eV": -0.7}, "Al 3p": {"electrons_per_atom": 2.4, "centre_eV": -3.75, "lower_mark_eV": -6.9, "upper_mark_eV": -1.0}}, "states_at_the_fermi_level_per_eV_per_atom": 0.29, "mean_states_per_eV_per_atom_in_ranges_from_the_fermi_level": {"−1.5 to 0 eV": 1.33, "−0.3 to 0 eV": 0.34, "0 to 0.3 eV": 0.39, "0 to 1.5 eV": 0.65}, "shares_at_the_fermi_level_percent": {"Fe 3d": 45, "Hf 5d": 29, "Al 3p": 6, "the rest": 20}, "states_at_the_fermi_level_per_eV_per_atom_of_its_element": {"Hf 5d": 0.21, "Fe 3d": 0.26, "Al 3p": 0.19}}, "ground_state": {"method": "r²SCAN", "program": "our DFT code", "energy_above_hull_meV_per_atom": 153, "magnetic_order": "ferrimagnetic"}, "notes_on_the_results": {"notes": ["Within 1.5 eV of the Fermi level the density of states, per eV and atom and averaged over about 0.1 eV, is highest (2.36) at −1.30 eV. It stays above half of that from −2.23 to −0.58 eV, which reaches beyond those 1.5 eV. Within 1.5 eV of the Fermi level it is lowest (0.28) at −0.05 eV."]}, "run_times": {"this_property": ["Our DFT code, r²SCAN single point with density of states (10 atoms, 363 k-points, 2,205-point k-mesh for the density of states, spin-polarised): 91 s on 16 vCPUs (Intel Xeon)."]}}